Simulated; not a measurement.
{"formula": "K3Mg2CoF9", "space_group": "P-3m1", "property": "magnetic ground state among collinear orders", "method": {"name": "r²SCAN+U (U = 2.3 eV on Co)", "program": "dft", "known_error": "On oxides and halides with a U in our tests, it told rightly whether a magnet has a net moment or is an antiferromagnet in 158 of 184, missed measured ordered moments by 0.3 μB on average, and gave an order to 10 of 11 that really have none. Its competing phases and elements may have used any of our builds. Put on one zero, their energies agreed within 0.13 meV per atom in nine of ten, but about one magnetic run in fifty ended in another state."}, "notes": ["The moments are spins alone, and a site's is that within a sphere whose radius is about 0.4 of its atom's shortest bond.", "In our tests on five chlorides and bromides, the gap in r²SCAN with a U was up to 1.5 eV too narrow. We have tested no fluoride, whose gap may be several eV too narrow."], "caution": "Some of these results are doubtful; see the notes after them.", "values": {"magnetic_order": "ferromagnetic", "kind_of_order_is_decided_in_this_method": false, "net_moment_μB_per_formula_unit": 3.0, "magnetisation_T": 0.18, "site_moments_μB": {"Co": 2.65}, "list_of_orders": [{"order": "spins opposed in 2/3 of the Co–Co pairs at 5.67 Å and none at 6.94 Å", "energy_meV_per_magnetic_atom": -0.3}, {"order": "spins opposed in 2/3 of the Co–Co pairs at 5.67 Å and all at 6.94 Å", "energy_meV_per_magnetic_atom": -0.3}, {"order": "parallel spins", "energy_meV_per_magnetic_atom": 0}, {"order": "spins opposed in none of the Co–Co pairs at 5.67 Å and all at 6.94 Å", "energy_meV_per_magnetic_atom": 0.0}]}, "structure": {"cell": {"a": 5.67, "c": 6.943}, "sites": [["K", "1a", 0, 0, 0], ["K", "2d", "1/3", "2/3", 0.3366], ["Mg", "2d", "1/3", "2/3", 0.8376], ["Co", "1b", 0, 0, 0.5], ["F", "3e", 0.5, 0, 0], ["F", "6i", 0.1695, 0.8305, 0.6699]], "relaxed_in": "r²SCAN+U (U = 2.3 eV on Co)", "starting_structure": "a calculated one from the Alexandria database"}, "ground_state": {"method": "r²SCAN+U", "program": "dft", "energy_above_hull_meV_per_atom": 1}, "notes_on_the_results": {"notes": ["By their coarse meshes of k-points, the list's energies can be several meV off.", "The lowest orders that were compared lie within 1 meV per magnetic atom of each other, so in this method the crystal would order only below about 10 K, if at all, unless other pairs of spins couple more strongly.", "The magnetic order is undecided, since the lowest states are too close to rank with confidence. One of them has opposed spins and no net moment, and the values are for another.", "No state is clearly lower than this one, of those found from five collinear starts. The list's distances and energies, per Co, are from rougher runs with fewer k-points, on the structure relaxed from parallel spins. With the full k-points, and relaxed only where that promised a gain, the best other state lies 0.3 meV per Co lower. That is so slight that parallel spins are shown by convention. In the rougher runs, an opposed order at −0.3 meV per Co has a gap in r²SCAN+U that is 0.05 eV wider than parallel spins'. The list leaves out the state without moments, which lies at +2893.", "The electrons with a U may settle in several states, and this is the lowest that a search found in this cell."]}}